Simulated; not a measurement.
{"formula": "TiNb4Zn", "space_group": "P4/mmm", "property": "orbital make-up of the electronic states", "method": {"name": "r²SCAN, with Löwdin's projections of the states", "program": "our DFT code", "known_error": "In our tests on 61 crystals, our DFT code and VASP agreed within 0.05 eV on a centre and 1 point on a share nine times in ten, but another choice of orbitals often changes a share by 10 to 60% of itself, and typically moves a centre by 0.1 eV, or by 0.3 for an early metal's d and 0.7 for a metal's p."}, "notes": ["Our DFT code projects the states on free atoms' orbitals, made orthogonal by Löwdin's method, and our own script averages over energy, so counts and shares are approximate.", "A shell's centre is the mean energy of the middle 80% of its filled states, over all its element's atoms, and its marks are the means around their 10% and 90% points. Its count includes its share of the bonds, so a formally empty shell has one too.", "In our tests against measurement (in arXiv:1505.05245 and arXiv:2007.11150), r²SCAN put the d states of Zn and Cd 1.6 to 3.2 eV too high.", "Energies are from the Fermi level, and states are counted down to −17 eV. A shell may have gaps between its marks, so its centre is a mean and needn't be a level. Weight in a distant band can pull a mark far out, and the centre too.", "Densities of states are of both spins, and are converged to about 5%, except beside narrow peaks and in dips. Those at the Fermi level are averaged over about 0.1 eV, so beside a steep edge they take in its tail.", "The rest of the states lies in shells that aren't named, such as most elements' outer s, or in no orbital, as between the atoms. Most metals' empty p shells aren't projected on, so their neighbours' counts and shares take in part of that weight."], "values": {"filled_shells": {"Ti 3d": {"electrons_per_atom": 2.8, "centre_eV": -1.14, "lower_mark_eV": -2.7, "upper_mark_eV": -0.2}, "Nb 4d": {"electrons_per_atom": 4.4, "centre_eV": -1.66, "lower_mark_eV": -3.5, "upper_mark_eV": -0.4}, "Zn 3d": {"electrons_per_atom": 9.9, "centre_eV": -7.18, "lower_mark_eV": -7.3, "upper_mark_eV": -7.0}}, "states_at_the_fermi_level_per_eV_per_atom": 1.28, "mean_states_per_eV_per_atom_in_ranges_from_the_fermi_level": {"−1.5 to 0 eV": 1.31, "−0.3 to 0 eV": 1.33, "0 to 0.3 eV": 1.01, "0 to 1.5 eV": 0.75}, "shares_at_the_fermi_level_percent": {"Nb 4d": 63, "Ti 3d": 20, "the rest": 17}, "states_at_the_fermi_level_per_eV_per_atom_of_its_element": {"Ti 3d": 1.53, "Nb 4d": 1.21, "Zn 3d": 0.026}}, "structure": {"cell": {"a": 3.383, "c": 9.024}, "sites": [["Ti", "1a", 0, 0, 0], ["Nb", "2g", 0, 0, 0.339], ["Nb", "2h", 0.5, 0.5, 0.1757], ["Zn", "1d", 0.5, 0.5, 0.5]], "relaxed_in": "r²SCAN", "starting_structure": "a calculated one from the Alexandria database"}, "ground_state": {"method": "r²SCAN", "program": "our DFT code", "energy_above_hull_meV_per_atom": 100, "magnetic_order": "none"}, "notes_on_the_results": {"notes": ["Within 1.5 eV of the Fermi level the density of states, per eV and atom and averaged over about 0.1 eV, is highest (1.51) at −1.40 eV. It stays above half of that from −1.88 to +0.42 eV, which reaches beyond those 1.5 eV. Within 1.5 eV of the Fermi level it is lowest (0.57) at +1.20 eV."]}, "run_times": {"this_property": ["Our DFT code, r²SCAN single point with density of states (6 atoms, 484 k-points, 2,888-point k-mesh for the density of states): 30 s on 4 vCPUs (AMD EPYC)."]}}